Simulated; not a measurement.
{"formula": "LaMg2InSn", "space_group": "I4mm", "property": "orbital make-up of the electronic states", "method": {"name": "r²SCAN, with Löwdin's projections of the states", "program": "our DFT code", "known_error": "In our tests on 61 crystals, our DFT code and VASP agreed within 0.05 eV on a centre and 1 point on a share nine times in ten, but another choice of orbitals often changes a share by 10 to 60% of itself, and typically moves a centre by 0.1 eV, or by 0.3 for an early metal's d and 0.7 for a metal's p."}, "notes": ["Our DFT code projects the states on free atoms' orbitals, made orthogonal by Löwdin's method, and our own script averages over energy, so counts and shares are approximate.", "A shell's centre is the mean energy of the middle 80% of its filled states, over all its element's atoms, and its marks are the means around their 10% and 90% points. Its count includes its share of the bonds, so a formally empty shell has one too.", "Energies are from the Fermi level, and states are counted down to −12 eV, or −17 for La 5d, In 5s, In 5p, Sn 5s and Sn 5p. A shell may have gaps between its marks, so its centre is a mean and needn't be a level. Weight in a distant band can pull a mark far out, and the centre too.", "Densities of states are of both spins, and are converged to about 5%, except beside narrow peaks and in dips. Those at the Fermi level are averaged over about 0.1 eV, so beside a steep edge they take in its tail.", "The rest of the states lies in shells that aren't named, such as most elements' outer s, or in no orbital, as between the atoms. Most metals' empty p shells aren't projected on, so their neighbours' counts and shares take in part of that weight.", "The d shell of La is wide enough to take in part of the neighbours' states, so its weight in the filled states and at the Fermi level can be too high.", "The f shell of La is empty in the free atom, so its count is mixed in from other states, and its weight in the filled states and at the Fermi level depends much on the projection.", "These states are calculated without spin–orbit coupling, which would split In 5p and Sn 5p."], "structure": {"cell": {"a": 4.603, "c": 12.565}, "sites": [["La", "2a", 0, 0, 0], ["Mg", "4b", 0, 0.5, 0.2476], ["In", "2a", 0, 0, 0.3828], ["Sn", "2a", 0, 0, 0.6052]], "relaxed_in": "r²SCAN", "starting_structure": "a calculated one from the Open Quantum Materials Database"}, "values": {"filled_shells": {"La 5d": {"electrons_per_atom": 2.2, "centre_eV": -1.89, "lower_mark_eV": -6.0, "upper_mark_eV": -0.2}, "La 4f": {"electrons_per_atom": 0.1, "centre_eV": -1.33, "lower_mark_eV": -3.9, "upper_mark_eV": -0.1}, "In 5s": {"electrons_per_atom": 1.3, "centre_eV": -6.02, "lower_mark_eV": -8.2, "upper_mark_eV": -2.5}, "In 5p": {"electrons_per_atom": 3.0, "centre_eV": -2.2, "lower_mark_eV": -5.2, "upper_mark_eV": -0.6}, "Sn 5s": {"electrons_per_atom": 1.5, "centre_eV": -7.88, "lower_mark_eV": -8.8, "upper_mark_eV": -4.0}, "Sn 5p": {"electrons_per_atom": 3.6, "centre_eV": -2.56, "lower_mark_eV": -4.8, "upper_mark_eV": -1.2}}, "states_at_the_fermi_level_per_eV_per_atom": 0.63, "mean_states_per_eV_per_atom_in_ranges_from_the_fermi_level": {"−1.5 to 0 eV": 0.4, "−0.3 to 0 eV": 0.45, "0 to 0.3 eV": 0.56, "0 to 1.5 eV": 0.9}, "shares_at_the_fermi_level_percent": {"La 5d": 46, "In 5p": 16, "Sn 5p": 10, "La 4f": 5, "In 5s": 4, "Sn 5s": 3, "the rest": 15}, "states_at_the_fermi_level_per_eV_per_atom_of_its_element": {"La 5d": 1.46, "La 4f": 0.16, "In 5s": 0.13, "In 5p": 0.51, "Sn 5s": 0.09, "Sn 5p": 0.32}}, "ground_state": {"method": "r²SCAN", "program": "our DFT code", "energy_above_hull_meV_per_atom": 26, "magnetic_order": "none"}, "notes_on_the_results": {"notes": ["Within 1.5 eV of the Fermi level the density of states, per eV and atom and averaged over about 0.1 eV, is highest (5.12) at the upper end of that range. Within 1.5 eV of the Fermi level it is lowest (0.26) at −0.65 eV."]}, "run_times": {"this_property": ["Our DFT code, r²SCAN single point with density of states (5 atoms, 8×8×8 k-mesh, 15×15×15 k-mesh for the density of states): 65 s on 4 vCPUs (AMD EPYC)."]}}